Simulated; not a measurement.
{"formula": "YZr2Ru", "space_group": "Immm", "property": "orbital make-up of the electronic states", "method": {"name": "r²SCAN, with Löwdin's projections of the states", "program": "our DFT code", "known_error": "In our tests on 61 crystals, our DFT code and VASP agreed within 0.05 eV on a centre and 1 point on a share nine times in ten, but another choice of orbitals often changes a share by 10 to 60% of itself, and typically moves a centre by 0.1 eV, or by 0.3 for an early metal's d and 0.7 for a metal's p."}, "notes": ["Our DFT code projects the states on free atoms' orbitals, made orthogonal by Löwdin's method, and our own script averages over energy, so counts and shares are approximate.", "A shell's centre is the mean energy of the middle 80% of its filled states, over all its element's atoms, and its marks are the means around their 10% and 90% points. Its count includes its share of the bonds, so a formally empty shell has one too.", "Energies are from the Fermi level, and states are counted down to −12 eV, or −17 for Y 4d and Zr 4d. A shell may have gaps between its marks, so its centre is a mean and needn't be a level. Weight in a distant band can pull a mark far out, and the centre too.", "Densities of states are of both spins, and are converged to about 5%, except beside narrow peaks and in dips. Those at the Fermi level are averaged over about 0.1 eV, so beside a steep edge they take in its tail.", "The rest of the states lies in shells that aren't named, such as most elements' outer s, or in no orbital, as between the atoms. Most metals' empty p shells aren't projected on, so their neighbours' counts and shares take in part of that weight.", "The d shell of Y is wide enough to take in part of the neighbours' states, so its weight in the filled states and at the Fermi level can be too high."], "values": {"filled_shells": {"Y 4d": {"electrons_per_atom": 2.1, "centre_eV": -1.83, "lower_mark_eV": -3.3, "upper_mark_eV": -0.4}, "Zr 4d": {"electrons_per_atom": 3.0, "centre_eV": -1.74, "lower_mark_eV": -3.3, "upper_mark_eV": -0.4}, "Ru 4d": {"electrons_per_atom": 7.4, "centre_eV": -2.45, "lower_mark_eV": -3.4, "upper_mark_eV": -1.4}}, "states_at_the_fermi_level_per_eV_per_atom": 0.64, "mean_states_per_eV_per_atom_in_ranges_from_the_fermi_level": {"−1.5 to 0 eV": 0.88, "−0.3 to 0 eV": 0.65, "0 to 0.3 eV": 0.62, "0 to 1.5 eV": 1.07}, "shares_at_the_fermi_level_percent": {"Zr 4d": 61, "Y 4d": 13, "Ru 4d": 10, "the rest": 17}, "states_at_the_fermi_level_per_eV_per_atom_of_its_element": {"Y 4d": 0.33, "Zr 4d": 0.78, "Ru 4d": 0.25}}, "structure": {"cell": {"a": 3.376, "b": 5.109, "c": 10.265}, "sites": [["Y", "2a", 0, 0, 0], ["Zr", "4j", 0.5, 0, 0.2935], ["Ru", "2c", 0.5, 0.5, 0]], "relaxed_in": "r²SCAN", "starting_structure": "a calculated one from the Alexandria database"}, "ground_state": {"method": "r²SCAN", "program": "our DFT code", "energy_above_hull_meV_per_atom": 75, "magnetic_order": "none"}, "notes_on_the_results": {"notes": ["Within 1.5 eV of the Fermi level the density of states, per eV and atom and averaged over about 0.1 eV, is highest (1.48) at +1.15 eV. Within 1.5 eV of the Fermi level it is lowest (0.59) at +0.30 eV."]}, "run_times": {"this_property": ["Our DFT code, r²SCAN single point with density of states (4 atoms, 11×11×11 k-mesh, 20×20×20 k-mesh for the density of states): 26 s on 16 vCPUs (AMD EPYC)."]}}